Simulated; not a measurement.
{"formula": "Sc2Mg3Pt4", "space_group": "C2/m", "property": "Bader charges", "method": {"name": "r²SCAN, with Bader's analysis of the density", "program": "our DFT code", "known_error": "In our tests on over 100 crystals, our DFT code's and VASP's mean charges of an element differed by 0.01 e in the median, and by about 0.3 e at most, in perchlorates, where our DFT code's match a calculation with all the electrons."}, "notes": ["Sites are numbered by element in the order of the structure's list, and are given only where an element's atoms differ by 0.05 e or more.", "A Bader charge is not an oxidation state: in a salt it's usually smaller, and in an alloy it also counts how the atoms share the space.", "Our own script averages the atoms' charges, and gives any maximum of the density on a bond between two like atoms of a non-metal or metalloid to those atoms.", "Electrons between the atoms, as in an electride, count as an atom's unless the density has a maximum there.", "The values leave out spin–orbit coupling."], "structure": {"cell": {"a": 8.299, "b": 4.288, "c": 8.642, "beta": 97.75}, "sites": [["Sc", "4i", 0.3296, 0, 0.7889], ["Mg", "2a", 0, 0, 0], ["Mg", "4i", 0.3434, 0, 0.4286], ["Pt", "4i", 0.0143, 0, 0.3321], ["Pt", "4i", 0.3343, 0, 0.1108]], "relaxed_in": "r²SCAN", "starting_structure": "a calculated one from the Alexandria database"}, "values": {"mean_charges_e": {"Sc": 1.64, "Mg": 1.57, "Pt": -1.99}, "charges_of_unlike_sites_e": {"Mg1": 1.61, "Mg2": 1.54, "Pt1": -2.27, "Pt2": -1.71}, "mean_basin_volumes_Å3": {"Sc": 10.2, "Mg": 5.8, "Pt": 28.6}}, "ground_state": {"method": "r²SCAN", "program": "our DFT code", "energy_above_hull_meV_per_atom": 54, "magnetic_order": "none"}, "run_times": {"this_property": ["Our DFT code, r²SCAN single point with Bader charges (9 atoms, 588 k-points): 13 s on 16 vCPUs (AMD EPYC)."]}}